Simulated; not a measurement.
{"formula": "SbClF10", "space_group": "Pbcm", "property": "orbital make-up of the electronic states", "method": {"name": "r²SCAN+rVV10, with Löwdin's projections of the states", "program": "our DFT code", "known_error": "In our tests on 61 crystals, our DFT code and VASP agreed within 0.05 eV on a centre and 1 point on a share nine times in ten, but another choice of orbitals often changes a share by 10 to 60% of itself, and typically moves a centre by 0.1 eV, or by 0.3 for an early metal's d and 0.7 for a metal's p."}, "notes": ["Our DFT code projects the states on free atoms' orbitals, made orthogonal by Löwdin's method, and our own script averages over energy, so counts and shares are approximate.", "A shell's centre is the mean energy of the middle 80% of its filled states, over all its element's atoms, and its marks are the means around their 10% and 90% points. Its count includes its share of the bonds, so a formally empty shell has one too.", "What a shell has below the lowest energy that is counted, as in the 2s bands of N, O and F, is left out, so its count can be short.", "Energies are from the valence-band top, and states are counted down to −12 eV, or −17 for Sb 5s. A shell may have gaps between its marks, so its centre is a mean and needn't be a level. Weight in a distant band can pull a mark far out, and the centre too.", "The shares of the highest filled and the lowest empty state are means over any states that are degenerate with them. Those within 0.3 eV can differ, since a flatter band nearby can outweigh that state.", "The rest of the states lies in shells that aren't named, such as most elements' outer s, or in no orbital, as between the atoms.", "These states are calculated without spin–orbit coupling, which would split Sb 5p.", "The remaining notes are on the crystal's structure and ground state.", "In a crystal of molecules, the gap in r²SCAN+rVV10 was typically 35 to 45% narrower than by G₀W₀ in our tests."], "values": {"filled_shells": {"Sb 5s": {"electrons_per_atom": 0.6, "centre_eV": -6.49, "lower_mark_eV": -6.7, "upper_mark_eV": -6.0}, "Sb 5p": {"electrons_per_atom": 0.8, "centre_eV": -3.27, "lower_mark_eV": -4.0, "upper_mark_eV": -1.7}, "Cl 3p": {"electrons_per_atom": 2.3, "centre_eV": -8.49, "lower_mark_eV": -9.4, "upper_mark_eV": -3.3}, "F 2p": {"electrons_per_atom": 5.4, "centre_eV": -2.19, "lower_mark_eV": -6.1, "upper_mark_eV": -0.3}}, "shares_within_0.3_eV_of_the_valence_band_top_percent": {"F 2p": 99}, "shares_within_0.3_eV_of_the_conduction_band_bottom_percent": {"Cl 3p": 52, "F 2p": 38, "Sb 5s": 1, "Sb 5p": 1, "the rest": 8}, "shares_of_the_highest_filled_state_percent": {"F 2p": 100}, "shares_of_the_lowest_empty_state_percent": {"Cl 3p": 51, "F 2p": 37, "Sb 5s": 3, "the rest": 9}}, "structure": {"cell": {"a": 5.893, "b": 15.046, "c": 7.707}, "sites": [["Sb", "4d", 0.097, 0.143, 0.25], ["Cl", "4d", 0.4068, 0.8439, 0.25], ["F", "4d", 0.1021, 0.5453, 0.25], ["F", "4d", 0.1565, 0.7238, 0.25], ["F", "4d", 0.1925, 0.9044, 0.25], ["F", "4d", 0.2948, 0.2448, 0.25], ["F", "4d", 0.355, 0.0693, 0.25], ["F", "4d", 0.4057, 0.4168, 0.25], ["F", "8e", 0.0946, 0.1468, 0.0064], ["F", "8e", 0.4059, 0.6513, 0.5359]], "relaxed_in": "r²SCAN+rVV10", "starting_structure": "a calculated one from the Materials Project"}, "ground_state": {"method": "r²SCAN+rVV10", "program": "our DFT code", "energy_above_hull_meV_per_atom": 0, "magnetic_order": "none"}, "run_times": {"this_property": ["Our DFT code, r²SCAN+rVV10 single point with density of states (48 atoms, 60 k-points, 320-point k-mesh for the density of states): 2.9 min on 16 vCPUs (Intel Xeon)."]}}